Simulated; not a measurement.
{"formula": "MgSeF6", "space_group": "P2_1/c", "property": "electric field gradients and quadrupole couplings", "method": {"name": "r²SCAN", "program": "dft", "known_error": "In our tests on 74 crystals, 83 quadrupole couplings of various elements lay typically 10% from the measured ones, and within 25% four times in five, though small ones can be far off."}, "notes": ["The gradients are for atoms at rest. Vzz is the tensor's principal value of largest size. A coupling is the size of eQVzz/h, for the isotope's tabulated quadrupole moment Q (Stone, IAEA, INDC(NDS)-0833, 2021). A site's number counts its element's sites in the structure's order.", "The remaining notes are on the crystal's structure and ground state.", "The gap of a halide in r²SCAN is typically 25 to 35% too narrow, by our tests."], "structure": {"cell": {"a": 5.186, "b": 5.427, "c": 9.134, "beta": 124.51}, "sites": [["Mg", "2a", 0, 0, 0], ["Se", "2d", 0.5, 0, 0.5], ["F", "4e", 0.1425, 0.1945, 0.4463], ["F", "4e", 0.2575, 0.7012, 0.4465], ["F", "4e", 0.3622, 0.0225, 0.2536]], "relaxed_in": "r²SCAN", "starting_structure": "a calculated one from the Alexandria database"}, "values": {"sites": {"Mg": {"Vzz_1e21_V_per_m2": -0.097, "asymmetry": 0.59, "Vzz_axis": "at 40° to its shortest bond (to F)", "isotope": "25Mg", "quadrupole_coupling_size_MHz": 0.468, "highest_NQR_line_MHz": 0.132}, "Se": {"Vzz_1e21_V_per_m2": -0.45, "asymmetry": 0.54}, "F1": {"Vzz_1e21_V_per_m2": 14.6, "asymmetry": 0.11}, "F2": {"Vzz_1e21_V_per_m2": 14.7, "asymmetry": 0.11}, "F3": {"Vzz_1e21_V_per_m2": 14.7, "asymmetry": 0.12}}}, "ground_state": {"method": "r²SCAN", "program": "dft", "energy_above_hull_meV_per_atom": 129, "magnetic_order": "none"}, "run_times": {"this_property": ["r²SCAN single point with electric field gradients (16 atoms, 200 k-points): 6 s on 16 vCPUs (AMD EPYC)."]}}